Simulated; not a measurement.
{"formula": "Sc2Al", "space_group": "P6_3/mmc", "property": "cell", "units": {"volume": "Å³ per atom", "a": "Å", "c": "Å"}, "notes": ["A calculated cell leaves out zero-point and thermal expansion, unless its method names them.", "The starting structure is a calculated one from the Materials Project, with 6 atoms in the primitive cell.", "Each ground state has the lowest of a few collinear magnetic orders, which needn't be the real crystal's.", "A method without structure_from relaxed the crystal itself. Its time sums all of its runs on this crystal, with any search of magnetic orders. A method with structure_from starts from that ground state, whose runs its time leaves out, and so does one with relaxed_again_from, which then relaxes the crystal by its own method. Runs on elements and free atoms, which many crystals share, are mostly left out too. Machines differ, so like runs' times can differ severalfold. K-points are counted before symmetry."], "calculated": {"learned potentials": [{"method": "MACE-MPA-0 (a learned potential that was trained on PBE), at its own relaxed structure and not DFT's", "program": "UPET 0.3.1; MACE 0.3.16; ASE 3.30", "calculation": "a look by learned potentials", "values": {"volume": 21.24}, "vCPU_hours": 0.58, "longest_run": "The learned potentials MACE-MPA-0, PET-MAD, PET-OMat and PET-OMATPES, relaxation in each (16 atoms): 39 s on 4 vCPUs (AMD EPYC)", "time_is_shared_with": ["PET-OMATPES", "PET-OMat"]}, {"method": "PET-OMat (a learned potential that was trained on PBE), at its own relaxed structure and not DFT's", "program": "UPET 0.3.1; MACE 0.3.16; ASE 3.30", "calculation": "a look by learned potentials", "values": {"volume": 21.32}, "vCPU_hours": 0.58, "longest_run": "The learned potentials MACE-MPA-0, PET-MAD, PET-OMat and PET-OMATPES, relaxation in each (16 atoms): 39 s on 4 vCPUs (AMD EPYC)", "time_is_shared_with": ["PET-OMATPES", "MACE-MPA-0"]}, {"method": "PET-OMATPES (a learned potential that was trained on r²SCAN), at its own relaxed structure and not DFT's", "program": "UPET 0.3.1; MACE 0.3.16; ASE 3.30", "calculation": "a look by learned potentials", "values": {"volume": 21.3}, "vCPU_hours": 0.58, "longest_run": "The learned potentials MACE-MPA-0, PET-MAD, PET-OMat and PET-OMATPES, relaxation in each (16 atoms): 39 s on 4 vCPUs (AMD EPYC)", "time_is_shared_with": ["PET-OMat", "MACE-MPA-0"]}], "the local density approximation": [{"method": "LDA", "program": "our DFT code", "values": {"volume": 19.92, "a": 4.795, "c": 6.004}, "magnetic_order": "none", "vCPU_hours": 0.27, "longest_run": "Our DFT code, LDA single point (12 atoms, 192 k-points, spin-polarised, light settings): 43 s on 4 vCPUs (AMD EPYC)"}], "GGAs": [{"method": "AM05", "program": "VASP 6.6.1", "values": {"volume": 20.74, "a": 4.857, "c": 6.09}, "magnetic_order": "none"}, {"method": "BLYP", "program": "our DFT code", "values": {"volume": 21.84, "a": 4.929, "c": 6.227}, "magnetic_order": "none", "vCPU_hours": 0.18, "longest_run": "Our DFT code, BLYP single point (12 atoms, 144 k-points, spin-polarised, light settings): 18 s on 4 vCPUs (AMD EPYC)"}, {"method": "PBE", "program": "VASP 6.6.1", "values": {"volume": 21.34, "a": 4.897, "c": 6.165}, "magnetic_order": "none"}, {"method": "PBE", "program": "our DFT code", "values": {"volume": 21.33, "a": 4.898, "c": 6.16}, "magnetic_order": "none", "vCPU_hours": 0.23, "longest_run": "Our DFT code, PBE single point (12 atoms, 192 k-points, spin-polarised, light settings): 37 s on 4 vCPUs (AMD EPYC)"}, {"method": "PBEsol", "program": "our DFT code", "values": {"volume": 20.67, "a": 4.85, "c": 6.086}, "magnetic_order": "none", "vCPU_hours": 0.18, "longest_run": "Our DFT code, PBEsol single point (12 atoms, 192 k-points, spin-polarised, light settings): 17 s on 4 vCPUs (AMD EPYC)"}, {"method": "PBEsol", "program": "VASP 6.6.1", "values": {"volume": 20.68, "a": 4.851, "c": 6.088}, "magnetic_order": "none"}, {"method": "revPBE", "program": "our DFT code", "values": {"volume": 21.81, "a": 4.932, "c": 6.212}, "magnetic_order": "none", "vCPU_hours": 0.21, "longest_run": "Our DFT code, revPBE single point (12 atoms, 147 k-points, spin-polarised, light settings): 17 s on 4 vCPUs (AMD EPYC)"}, {"method": "RPBE", "program": "our DFT code", "values": {"volume": 21.98, "a": 4.944, "c": 6.23}, "magnetic_order": "none", "vCPU_hours": 0.27, "longest_run": "Our DFT code, RPBE single point (12 atoms, 144 k-points, spin-polarised, light settings): 39 s on 4 vCPUs (AMD EPYC)"}], "GGAs with dispersion forces": [{"method": "BEEF-vdW", "program": "VASP 6.6.1", "values": {"volume": 21.2, "a": 4.89, "c": 6.141}, "magnetic_order": "ferromagnetic, undecided"}, {"method": "optB86b-vdW", "program": "VASP 6.6.1", "values": {"volume": 20.9, "a": 4.867, "c": 6.111}, "magnetic_order": "none"}, {"method": "optB88-vdW", "program": "VASP 6.6.1", "values": {"volume": 20.99, "a": 4.874, "c": 6.124}, "magnetic_order": "none"}, {"method": "PBE+D3", "program": "our DFT code", "values": {"volume": 20.45, "a": 4.834, "c": 6.062}, "magnetic_order": "none", "vCPU_hours": 0.23, "longest_run": "Our DFT code, PBE+D3 single point (12 atoms, 192 k-points, spin-polarised, light settings): 38 s on 4 vCPUs (AMD EPYC)"}, {"method": "rev-vdW-DF2", "program": "VASP 6.6.1", "values": {"volume": 20.91, "a": 4.87, "c": 6.107}, "magnetic_order": "none"}, {"method": "revPBE+D3", "program": "our DFT code", "values": {"volume": 20.14, "a": 4.811, "c": 6.026}, "magnetic_order": "none", "vCPU_hours": 0.21, "longest_run": "Our DFT code, revPBE+D3 single point (12 atoms, 192 k-points, spin-polarised, light settings): 19 s on 4 vCPUs (AMD EPYC)"}, {"method": "rVV10", "program": "VASP 6.6.1", "values": {"volume": 21.15, "a": 4.887, "c": 6.134}, "magnetic_order": "none"}, {"method": "vdW-DF-cx", "program": "VASP 6.6.1", "values": {"volume": 20.8, "a": 4.861, "c": 6.098}, "magnetic_order": "none"}, {"method": "vdW-DF2", "program": "VASP 6.6.1", "values": {"volume": 21.76, "a": 4.928, "c": 6.206}, "magnetic_order": "none"}, {"method": "vdW-DF3-opt2", "program": "VASP 6.6.1", "values": {"volume": 20.81, "a": 4.863, "c": 6.096}, "magnetic_order": "none"}], "meta-GGAs": [{"method": "LAK", "program": "VASP 6.6.1", "values": {"volume": 21.62, "a": 4.914, "c": 6.203}, "magnetic_order": "ferromagnetic, undecided"}, {"method": "MS2", "program": "VASP 6.6.1", "notes": ["In our tests on magnetic metals, MS2's runs in VASP on one structure settled in states up to 0.17 eV per atom apart."], "values": {"volume": 21.2, "a": 4.872, "c": 6.187}, "magnetic_order": "ferromagnetic, undecided"}, {"method": "revTPSS", "program": "VASP 6.6.1", "values": {"volume": 20.94, "a": 4.871, "c": 6.114}, "magnetic_order": "none"}, {"method": "r²SCAN", "program": "our DFT code", "values": {"volume": 21.29, "a": 4.891, "c": 6.167}, "magnetic_order": "ferromagnetic", "vCPU_hours": 0.34, "longest_run": "Our DFT code, r²SCAN single point (6 atoms, 294 k-points, spin-polarised, light settings): 45 s on 4 vCPUs (Intel Xeon)"}, {"method": "r²SCAN", "program": "VASP 6.6.1", "values": {"volume": 21.27, "a": 4.889, "c": 6.165}, "magnetic_order": "ferromagnetic"}, {"method": "r²SCAN", "program": "ABINIT 10.8.3", "values": {"volume": 21.3, "a": 4.891, "c": 6.169}, "magnetic_order": "ferromagnetic"}, {"method": "r²SCAN+D3", "program": "our DFT code", "values": {"volume": 20.88, "a": 4.861, "c": 6.122}, "magnetic_order": "ferromagnetic", "vCPU_hours": 0.54, "longest_run": "Our DFT code, r²SCAN+D3 single point (12 atoms, 192 k-points, spin-polarised, light settings): 47 s on 16 vCPUs (Intel Xeon)"}, {"method": "r²SCAN+D4", "program": "our DFT code", "values": {"volume": 21.08, "a": 4.876, "c": 6.144}, "magnetic_order": "ferromagnetic", "vCPU_hours": 0.47, "longest_run": "Our DFT code, r²SCAN+D4 single point (12 atoms, 192 k-points, spin-polarised, light settings): 42 s on 16 vCPUs (Intel Xeon)"}, {"method": "r²SCAN+rVV10", "program": "our DFT code", "values": {"volume": 21.13, "a": 4.879, "c": 6.149}, "magnetic_order": "ferromagnetic", "vCPU_hours": 0.57, "longest_run": "Our DFT code, r²SCAN+rVV10 single point (12 atoms, 192 k-points, spin-polarised, light settings): 35 s on 16 vCPUs (Intel Xeon)"}, {"method": "SCAN", "program": "VASP 6.6.1", "values": {"volume": 21.2, "a": 4.879, "c": 6.169}, "magnetic_order": "ferromagnetic"}], "hybrid functionals": [{"method": "HSE06", "program": "our DFT code", "values": {"volume": 21.33, "a": 4.893, "c": 6.175}, "magnetic_order": "ferromagnetic", "vCPU_hours": 2.2, "longest_run": "Our DFT code, HSE06 relaxation (6 atoms, 100 k-points, spin-polarised, 4 steps): 5.5 min on 16 vCPUs (Intel Xeon)"}, {"method": "HSE06", "program": "VASP 6.6.1", "values": {"volume": 21.3, "a": 4.883, "c": 6.19}, "magnetic_order": "antiferromagnetic"}, {"method": "HSE06+D3", "program": "our DFT code", "values": {"volume": 20.16, "a": 4.806, "c": 6.047}, "magnetic_order": "ferromagnetic", "vCPU_hours": 1.4, "longest_run": "Our DFT code, HSE06+D3 relaxation (6 atoms, 100 k-points, spin-polarised, 5 steps): 78 s on 16 vCPUs (AMD EPYC)"}, {"method": "HSEsol", "program": "our DFT code", "values": {"volume": 20.83, "a": 4.855, "c": 6.122}, "magnetic_order": "ferromagnetic", "vCPU_hours": 1.4, "longest_run": "Our DFT code, HSEsol relaxation (6 atoms, 100 k-points, spin-polarised, 4 steps): 2.0 min on 16 vCPUs (AMD EPYC)"}, {"method": "PBE0", "program": "our DFT code", "values": {"volume": 21.22, "a": 4.888, "c": 6.153}, "magnetic_order": "ferromagnetic", "vCPU_hours": 1.5, "longest_run": "Our DFT code, PBE0 relaxation (6 atoms, 100 k-points, spin-polarised, 4 steps): 84 s on 16 vCPUs (AMD EPYC)"}, {"method": "r²SCAN0", "program": "our DFT code", "values": {"volume": 21.28, "a": 4.892, "c": 6.16}, "magnetic_order": "ferromagnetic", "vCPU_hours": 1.3, "longest_run": "Our DFT code, r²SCAN0 relaxation (6 atoms, 100 k-points, spin-polarised, 4 steps): 2.3 min on 16 vCPUs (AMD EPYC)"}, {"method": "r²SCANh", "program": "our DFT code", "values": {"volume": 21.29, "a": 4.893, "c": 6.16}, "magnetic_order": "ferromagnetic", "vCPU_hours": 0.92, "longest_run": "Our DFT code, r²SCANh relaxation (6 atoms, 100 k-points, spin-polarised, 4 steps): 66 s on 16 vCPUs (AMD EPYC)"}]}, "without_a_value": [{"methods": ["B3LYP in our DFT code"], "why": "It gave no result. The electrons lost their state as the crystal relaxed in B3LYP."}, {"methods": ["r²SCAN-L in VASP"], "why": "Our set-up doesn't run it."}, {"methods": ["OFR2 in VASP"], "why": "Our set-up doesn't run it."}]}